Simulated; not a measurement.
{"formula": "ZnSnO3", "space_group": "R-3", "property": "surface energy and band edges", "of": {"face": "(1 0 -1 7)", "termination": "O, with ZnO at 0.53 Å and SnO at 1.26 Å beneath it as cut"}, "method": {"name": "r²SCAN on a slab, with HSE06 for the band edges that are marked so", "program": "dft", "known_error": "In our tests on ten faces, ionisation energies were on average 0.4 eV off in HSE06 and 0.8 in r²SCAN, and up to 1.1 and 1.7 too low (MgO), and seven faces' affinities 0.3 and 0.4 eV off on average, and up to 0.9 and 1.2; the surface energy is untested."}, "notes": ["The band edges are the crystal's own, and leave out the face's states in the gap.", "The cut isn't flat, but goes round some atoms.", "The cut breaks 19.4 Zn–O (2.03 to 2.29 Å) and 3.2 Sn–O (2.12 Å) bonds per nm², for the two new faces together.", "The slab is bare and stoichiometric. A learned potential (PET-OMat) chose its cut and starting positions, from which r²SCAN relaxed it, with its middle held. A reconstruction may have been missed.", "The values leave out spin–orbit coupling.", "The remaining notes are on the crystal's structure and ground state.", "A real form can lie above another if it is made at high pressure or temperature. DFT can also misrank two forms, as r²SCAN puts rutile above anatase, and hcp Co above bcc.", "The gap of an oxide of Zn, Cd, In or tetravalent Sn in r²SCAN is often half the real one."], "caution": "The crystal's structure or ground state is in some doubt; see the notes after the results.", "values": {"surface_energy_J_per_m2": 0.87, "ionisation_energy_eV": 7.67, "electron_affinity_eV": 5.46, "ionisation_energy_hse06_eV": 8.52, "electron_affinity_hse06_eV": 5.17, "gap_at_face_eV": 1.71, "filled_surface_states_above_valence_top_eV": 0.5, "tensile_surface_stress_averaged_over_directions_N_per_m": 1.0, "outer_atoms_move_out_from_slab_middle_A": {"O": -0.09}}, "structure": {"cell": {"a": 5.299, "c": 14.06}, "sites": [["Zn", "6c", 0, 0, 0.1352], ["Sn", "6c", 0, 0, 0.3503], ["O", "18f", 0.0074, 0.3061, 0.2519]], "relaxed_in": "r²SCAN", "starting_structure": "a calculated one from the Materials Project", "slab": {"atoms": 90, "thickness_A": 16.6, "surface_cell": {"a": 5.3, "b": 11.99, "gamma": 102.8}}}, "ground_state": {"method": "r²SCAN", "program": "dft", "energy_above_hull_meV_per_atom": 55, "magnetic_order": "none"}, "notes_on_the_results": {"notes": ["The remaining notes are on the crystal's structure and ground state.", "Another structure of this formula, one from the Materials Project in space group R3c, lies 23 meV per atom below the crystal."]}, "run_times": {"this_property": ["The learned potential PET-OMat, first guess at the structure, which DFT may not use (10 atoms): 8 s on 4 vCPUs (Intel Xeon).", "The learned potential PET-OMat, screening and relaxations of candidate slabs, 3 runs (at most 128 atoms): from 70 s (1 face) to 4.2 min (14 faces) on 16 vCPUs, summing to 6.8 min.", "r²SCAN relaxation in a fixed cell, 6 runs (cell with vacuum): from 12 s (30 atoms, 16 k-points, 3 steps) to 9.4 min (90 atoms, 8 k-points, 7 steps) on 16 vCPUs (AMD EPYC), summing to 17 min.", "r²SCAN single point, 6 runs: from 5 s (10 atoms, 96 k-points) to 26 s (40 atoms, 6 k-points, cell with vacuum) on 4 vCPUs (AMD EPYC), summing to 67 s.", "r²SCAN single point, 6 runs (cell with vacuum): from 9 s (50 atoms, 16 k-points) to 58 s (90 atoms, 8 k-points) on 16 vCPUs (AMD EPYC), summing to 3.2 min.", "r²SCAN single point with band energies, 3 runs (cell with vacuum): from 22 s (50 atoms, 16 k-points, bands at 14 k-points) to 4.6 min (90 atoms, 8 k-points, bands at 22 k-points) on 16 vCPUs (AMD EPYC), summing to 6.5 min.", "r²SCAN single point with band energies, 2 runs (10 atoms, bands at 1 k-point): 3 s (98 k-points) and 3 s (4×4×4 k-mesh) on 4 vCPUs (AMD EPYC).", "HSE06 single point with band energies (10 atoms, 98 k-points, bands at 1 k-point): 17 s on 16 vCPUs (AMD EPYC).", "HSE06 single point, 3 runs (cell with vacuum): from 69 s (30 atoms, 9 k-points) to 62 min (60 atoms, 6 k-points) on 16 vCPUs (AMD EPYC), summing to 67 min.", "Together these used 27 vCPU-hours.", "These runs were for 3 cuts of its faces together."]}}